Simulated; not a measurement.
{"formula": "Cu12AuGa3", "space_group": "P4/mmm", "property": "electric field gradients and quadrupole couplings", "method": {"name": "r²SCAN", "program": "dft", "known_error": "In our tests on 74 crystals, 83 quadrupole couplings of various elements lay typically 10% from the measured ones, and within 25% four times in five, though small ones can be far off."}, "notes": ["Spin–orbit coupling is left out, which can move the gradients at and beside Au. In our tests it moved some heavy elements' by next to nothing, and Bi's in Bi₂Se₃ by over half."], "caution": "Some of these results are doubtful; see the notes after them.", "values": {"sites": null}, "structure": {"cell": {"a": 3.69, "c": 14.541}, "sites": [["Cu", "1a", 0, 0, 0], ["Cu", "1b", 0, 0, 0.5], ["Cu", "2g", 0, 0, 0.2553], ["Cu", "4i", 0, 0.5, 0.1316], ["Cu", "4i", 0, 0.5, 0.3772], ["Au", "1c", 0.5, 0.5, 0], ["Ga", "1d", 0.5, 0.5, 0.5], ["Ga", "2h", 0.5, 0.5, 0.2526]], "relaxed_in": "r²SCAN", "starting_structure": "a calculated one from the Alexandria database"}, "ground_state": {"method": "r²SCAN", "program": "dft", "energy_above_hull_meV_per_atom": 10, "magnetic_order": "none"}, "notes_on_the_results": {"notes": ["The gradients are for atoms at rest. Vzz is the tensor's principal value of largest size, in 10²¹ V/m², and η its asymmetry. C_Q is the size of eQVzz/h, for ¹⁹⁷Au, which has spin 3/2 and Q = +547 mb (Stone, IAEA, INDC(NDS)-0833, 2021). A site's number counts its element's sites in the structure's order. None is given as a value, since a gradient at Au didn't settle.", "The gradient at Au didn't settle, since its Vzz of about +1.45 changes by 0.48 on a coarser mesh of k-points.", "Vzz at other sites: Cu1 +1.96, Cu2 −2.56, Cu3 −2.60, Cu4 −0.99, Cu5 −3.25, Ga1 +0.67, Ga2 +0.17.", "At another element's site that isn't called unsure, a coarser mesh of k-points may change the gradient by up to a quarter, or by 0.04 × 10²¹ V/m² where it is small."]}, "run_times": {"this_property": ["r²SCAN single point with electric field gradients (16 atoms, 864 k-points, 800 eV cutoff): 59 s on 16 vCPUs (AMD EPYC).", "r²SCAN single point with electric field gradients (16 atoms, 484 k-points, 800 eV cutoff): 1.9 min on 4 vCPUs (AMD EPYC).", "Together these used 23 vCPU-minutes."]}}